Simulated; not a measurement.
{"formula": "Y2WO6", "space_group": "P2/c", "property": "vacancy", "of": {"defect": "O vacancy", "site": ["O", "4g", 0.3516, 0.0208, 0.0702], "charge": 0}, "method": {"name": "r²SCAN supercell, relaxed in a fixed cell", "program": "dft", "known_error": "In 25 pure metals the vacancy's energy was 0.3 eV from the measured one on average and up to 1.1 eV off, and O's in twelve oxides 0.8 eV and up to 1.9; no alloy or metallic compound was checked, and of magnetic compounds only two oxides, whose O vacancies were 0.3 and 0.9 eV too high."}, "notes": ["It is in a supercell of 72 atoms that repeats every 9.3 Å.", "In the compound the chemical potential of O is at most its element's, and wherever it is lower, the vacancy costs less by as much.", "Only the neutral defect was calculated, though in a crystal with a gap a charged one may cost less.", "An element's sites are numbered in the order in which the structure lists them.", "The values leave out spin–orbit coupling.", "The remaining notes are on the crystal's structure and ground state.", "In a wide-gap oxide of Ti, V, Nb, Ta, Mo or W, the gap in r²SCAN is typically 0 to 15% below the measured edge of absorption, by our tests."], "structure": {"cell": {"a": 7.621, "b": 5.339, "c": 11.363, "beta": 104.45}, "sites": [["Y", "2e", 0, 0.182, 0.25], ["Y", "2f", 0.5, 0.2374, 0.25], ["Y", "4g", 0.2985, 0.3113, 0.9222], ["W", "4g", 0.221, 0.2469, 0.613], ["O", "4g", 0.0094, 0.1418, 0.8883], ["O", "4g", 0.1346, 0.3482, 0.4525], ["O", "4g", 0.2103, 0.4872, 0.2281], ["O", "4g", 0.2849, 0.037, 0.7712], ["O", "4g", 0.3516, 0.0208, 0.0702], ["O", "4g", 0.437, 0.4627, 0.6036]], "relaxed_in": "r²SCAN", "starting_structure": "a calculated one from the Materials Project"}, "values": {"formation_energy_with_its_atom_put_in_its_element_eV": 5.59, "the_same_with_no_atom_moved_eV": 5.88, "element_as": "O₂ molecules", "change_of_net_moment_muB": 0.0}, "ground_state": {"method": "r²SCAN", "program": "dft", "energy_above_hull_meV_per_atom": 0, "magnetic_order": "none"}, "notes_on_the_results": {"notes": ["Of the sites that DFT relaxed, the cheapest is O5.", "Relaxing moves the nearest atoms: 1 W by 0.07 Å outwards; 1 Y by under 0.01 Å.", "The crystal's gap in r²SCAN is 3.76 eV, and the vacancy leaves 2.0 electrons in it, about 2.7 eV above the valence band.", "A learned potential (PET-OMat) gave DFT its first guesses, and found no other low minimum by pushing the atoms around this vacancy. Also relaxed: O3, 0.27 eV higher (its largest move is O's 0.19 Å and its highest filled level lies about 2.8 eV above the valence band); O1, 0.33 eV higher (its largest move is O's 0.22 Å and its highest filled level lies about 3.1 eV above the valence band); O2, 0.45 eV higher (its largest move is W's 0.21 Å and its highest filled level lies about 3.1 eV above the valence band); O4, 0.46 eV higher; O6, 0.50 eV higher."]}, "run_times": {"this_property": ["The learned potential PET-OMat, relaxations of a supercell with a vacancy (71 atoms, 6 defect positions): 3.4 min on 16 vCPUs (Intel Xeon).", "r²SCAN relaxation in a fixed cell, 7 runs (9 k-points): from 32 s (72 atoms, 5 steps) to 87 s (71 atoms, 13 steps) on 16 vCPUs (AMD EPYC), summing to 6.4 min.", "r²SCAN single point, 20 runs: from 12 s (36 atoms, 36 k-points) to 2.2 min (71 atoms, 9 k-points, spin-polarised) on 16 vCPUs (AMD EPYC), summing to 19 min.", "r²SCAN single point (36 atoms, 18 k-points): 20 s on 4 vCPUs (AMD EPYC).", "Together these used 7.8 vCPU-hours.", "Its runs, timed or not, include those on the perfect crystal, but not any shared ones behind its element's energy."]}}